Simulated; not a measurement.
{"formula": "Sr2GaPaO6", "space_group": "P2_1/c", "property": "orbital make-up of the electronic states", "method": {"name": "r²SCAN, with Löwdin's projections of the states", "program": "our DFT code", "known_error": "In our tests on 61 crystals, our DFT code and VASP agreed within 0.05 eV on a centre and 1 point on a share nine times in ten, but another choice of orbitals often changes a share by 10 to 60% of itself, and typically moves a centre by 0.1 eV, or by 0.3 for an early metal's d and 0.7 for a metal's p."}, "notes": ["Our DFT code projects the states on free atoms' orbitals, made orthogonal by Löwdin's method, and our own script averages over energy, so counts and shares are approximate.", "A shell's centre is the mean energy of the middle 80% of its filled states, over all its element's atoms, and its marks are the means around their 10% and 90% points. Its count includes its share of the bonds, so a formally empty shell has one too.", "What a shell has below the lowest energy that is counted, as in the 2s bands of N, O and F, is left out, so its count can be short.", "Energies are from the valence-band top, and states are counted down to −12 eV, or −17 for Ga 4s. A shell may have gaps between its marks, so its centre is a mean and needn't be a level. Weight in a distant band can pull a mark far out, and the centre too.", "In reality the 5f states of Pa are much changed by spin–orbit coupling and by correlation, which are left out, so their figures are only a rough guide.", "The shares of the highest filled and the lowest empty state are means over any states that are degenerate with them. Those within 0.3 eV can differ, since a flatter band nearby can outweigh that state.", "The rest of the states lies in shells that aren't named, such as most elements' outer s, or in no orbital, as between the atoms. Most metals' empty p shells aren't projected on, so their neighbours' counts and shares take in part of that weight.", "The empty d shell of Sr is projected on for the shares, and not for the counts.", "The d shells of Sr and Pa are wide enough to take in part of the neighbours' states, so their weight in the filled states can be too high.", "The remaining notes are on the crystal's structure and ground state.", "Few compounds of Pa have been made, so a missing competing phase is likelier than usual.", "Where empty 5f levels set the gap, that in r²SCAN can be far narrower than a hybrid functional's, and we haven't tested it against measurement.", "With spin–orbit coupling a gap in r²SCAN is usually too narrow, so it needn't be nearer the real one than the gap without."], "values": {"filled_shells": {"Ga 4s": {"electrons_per_atom": 0.6, "centre_eV": -5.61, "lower_mark_eV": -11.5, "upper_mark_eV": -3.9}, "Ga 4p": {"electrons_per_atom": 0.8, "centre_eV": -3.37, "lower_mark_eV": -4.0, "upper_mark_eV": -1.8}, "Pa 6d": {"electrons_per_atom": 1.8, "centre_eV": -2.86, "lower_mark_eV": -4.0, "upper_mark_eV": -1.7}, "Pa 5f": {"electrons_per_atom": 1.6, "centre_eV": -1.64, "lower_mark_eV": -3.1, "upper_mark_eV": -0.6}, "O 2p": {"electrons_per_atom": 4.9, "centre_eV": -1.86, "lower_mark_eV": -3.8, "upper_mark_eV": -0.5}}, "shares_within_0.3_eV_of_the_valence_band_top_percent": {"O 2p": 86, "Pa 5f": 4, "Sr 4d": 1, "the rest": 8}, "shares_within_0.3_eV_of_the_conduction_band_bottom_percent": {"Pa 5f": 97, "Sr 4d": 2, "the rest": 1}, "shares_of_the_highest_filled_state_percent": {"O 2p": 84, "Pa 5f": 5, "Sr 4d": 2, "the rest": 9}, "shares_of_the_lowest_empty_state_percent": {"Pa 5f": 96, "Sr 4d": 3, "the rest": 1}}, "structure": {"cell": {"a": 5.791, "b": 5.804, "c": 9.999, "beta": 125.03}, "sites": [["Sr", "4e", 0.2414, 0.0278, 0.7484], ["Ga", "2a", 0, 0, 0], ["Pa", "2d", 0.5, 0, 0.5], ["O", "4e", 0.1713, 0.227, 0.4639], ["O", "4e", 0.2346, 0.7094, 0.4634], ["O", "4e", 0.3091, 0.0141, 0.2401]], "relaxed_in": "r²SCAN", "starting_structure": "a calculated one from the Alexandria database"}, "ground_state": {"method": "r²SCAN", "program": "our DFT code", "energy_above_hull_meV_per_atom": 35, "magnetic_order": "none"}, "run_times": {"this_property": ["Our DFT code, r²SCAN single point with density of states, 2 runs (20 atoms, 75 k-points, 700-point k-mesh for the density of states): 66 to 74 s each on 16 vCPUs (Intel Xeon).", "Of these, the runs added for the analysis of the shells (methods run: r²SCAN) used 20 vCPU-minutes.", "Of these, the runs added for the analysis of the band edges (methods run: r²SCAN) used 18 vCPU-minutes.", "A calculation may also rest on runs that weren't added for it."]}}